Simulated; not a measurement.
{"formula": "Ni2PdF8", "space_group": "C2/m", "property": "Bader charges", "method": {"name": "r²SCAN+U (U = 2.4 eV on Ni), with Bader's analysis of the density", "program": "our DFT code", "known_error": "In our tests on over 100 crystals, our DFT code's and VASP's mean charges of an element differed by 0.01 e in the median, and by about 0.3 e at most, in perchlorates, where our DFT code's match a calculation with all the electrons."}, "notes": ["Sites are numbered by element in the order of the structure's list, and are given only where an element's atoms differ by 0.05 e or more.", "A Bader charge is not an oxidation state: in a salt it's usually smaller, and in an alloy it also counts how the atoms share the space.", "Our own script averages the atoms' charges, and gives any maximum of the density on a bond between two like atoms of a non-metal or metalloid to those atoms.", "The remaining notes are on the crystal's structure and ground state.", "In our tests on five chlorides and bromides, the gap in r²SCAN with a U was up to 1.5 eV too narrow. We have tested no fluoride, whose gap may be several eV too narrow.", "r²SCAN+U can choose the wrong magnetic order, or give one to a crystal that really has none."], "values": {"mean_charges_e": {"Ni": 1.54, "Pd": 1.91, "F": -0.62}, "charges_of_unlike_sites_e": {"F1": -0.58, "F2": -0.74, "F3": -0.59}, "mean_basin_volumes_Å3": {"Ni": 8.8, "Pd": 10.6, "F": 12.4}}, "structure": {"cell": {"a": 9.162, "b": 6.687, "c": 4.16, "beta": 91.95}, "sites": [["Ni", "4i", 0.3825, 0, 0.2304], ["Pd", "2a", 0, 0, 0], ["F", "4i", 0.1711, 0, 0.2784], ["F", "4i", 0.402, 0, 0.7376], ["F", "8j", 0.1042, 0.2025, 0.7701]], "relaxed_in": "r²SCAN+U (U = 2.4 eV on Ni)", "starting_structure": "a calculated one from the Alexandria database"}, "ground_state": {"method": "r²SCAN+U", "program": "our DFT code", "energy_above_hull_meV_per_atom": 69, "magnetic_order": "antiferromagnetic"}, "run_times": {"this_property": ["Our DFT code, r²SCAN+U single point with Bader charges (22 atoms, 144 k-points, spin-polarised): 34 s on 16 vCPUs (AMD EPYC)."]}}